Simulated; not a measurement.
{"formula": "Pd3SnSb2", "space_group": "P2_1/m", "property": "plasma frequency and Fermi velocity", "method": {"name": "r²SCAN", "program": "The DFT code and BoltzTraP2 26.3.1", "known_error": "In our tests on 28 metals, its plasma frequencies missed the measured ones by 13% in the median and were mostly too high, most of all in the magnets Fe and FeSn, at 1.7 and 2.6 times the measured."}, "notes": ["BoltzTraP2 interpolated the bands from 4774 irreducible k-points. The sums over the Fermi surface are at 300 K, without spin–orbit coupling. The plasma frequency is Drude's, unscreened. All electrons are taken to have one mean free path λ, which isn't calculated. Correlations that make electrons heavier are left out."], "values": {"plasma_frequency_eV": 4.67, "rms_fermi_velocity_1e5_m_per_s": 6.1, "resistivity_times_mean_free_path_1e-16_ohm_m2": 15.0, "lowest_plasma_frequency_eV": 3.56, "highest_plasma_frequency_eV": 5.58, "resistivity_times_mean_free_path_along_best_axis_1e-16_ohm_m2": 11.1, "resistivity_times_mean_free_path_along_worst_axis_1e-16_ohm_m2": 23.5}, "structure": {"cell": {"a": 7.506, "b": 4.148, "c": 7.923, "beta": 98.07}, "sites": [["Pd", "2e", 0.1095, 0.25, 0.0966], ["Pd", "2e", 0.2258, 0.25, 0.4554], ["Pd", "2e", 0.3277, 0.25, 0.8148], ["Sn", "2e", 0.5755, 0.25, 0.3747], ["Sb", "2e", 0.6747, 0.25, 0.9624], ["Sb", "2e", 0.9755, 0.25, 0.6959]], "relaxed_in": "r²SCAN", "starting_structure": "a calculated one from the Alexandria database"}, "ground_state": {"method": "r²SCAN", "program": "dft", "energy_above_hull_meV_per_atom": 80, "magnetic_order": "none"}, "notes_on_the_results": {"notes": ["The plasma frequency is 5.58 eV along b, 4.63 along a and 3.56 normal to the ab plane, with a root mean square of 4.67. On their own k-mesh, these sums have 0.46 states per eV and atom at the Fermi level.", "The resistivity times λ is 11.1 × 10⁻¹⁶ Ω m² along b, 14.9 along a and 23.5 normal to the ab plane, with a harmonic mean of 15.0."]}, "run_times": {"this_property": ["r²SCAN single point with band energies, 14 runs (12 atoms, 180 k-points): from 19 s (bands at 320 k-points) to 73 s (bands at 864 k-points) on 16 vCPUs, summing to 11 min.", "BoltzTraP2, band interpolation and Boltzmann transport, 4 runs (12 atoms, 9 bands): from 4 s (88 irreducible k-points) to 18 s (1,727 irreducible k-points) on 4 vCPUs (AMD EPYC), summing to 33 s.", "BoltzTraP2, band interpolation and Boltzmann transport (12 atoms, 9 bands, 4,774 irreducible k-points): 58 s on 32 vCPUs (AMD EPYC).", "Together these used 3.4 vCPU-hours."]}}